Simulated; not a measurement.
{"formula": "LaGeSbO6", "space_group": "P312", "property": "dielectric response", "method": {"name": "r²SCAN perturbation theory, at 0 K", "program": "dft", "known_error": "In our tests against measurements, in r²SCAN, electronic permittivities of main-group and closed-shell compounds were typically 4% too high (65 crystals), and static ones under 20 were 4% off (85, mostly measured at room temperature)."}, "notes": ["The indices and the reflectance, at normal incidence, hold well below the gap and above the vibrations, and the polarisability is by Clausius and Mossotti's relation. A single permittivity is a mean over directions, and the single index and the reflectance follow from the mean electronic permittivity. The principal indices are listed lowest first, and the birefringence is their spread.", "Tensors have x along a and y in the plane of a and b, and a Born tensor is that of the atom at its site's listed position, with a row for each direction of the field.", "The listed frequencies are harmonic, at Γ and transverse, with each degenerate set given once. Stability away from Γ wasn't calculated.", "The static permittivity is for a cell that keeps its shape, so it leaves out any part from a piezoelectric strain.", "The values leave out spin–orbit coupling.", "The remaining notes are on the crystal's structure and ground state.", "The gap in r²SCAN is typically 20 to 30% too narrow, by our tests."], "values": {"static_permittivity": 14.4, "electronic_permittivity": 3.69, "ionic_permittivity": 10.8, "refractive_index": 1.92, "principal_refractive_indices": [1.882, 1.939, 1.939], "birefringence": 0.057, "reflectance_below_the_gap": 0.099, "electronic_polarisability_Å3_per_formula_unit": 13.5, "static_permittivity_tensor": [[15.1, 0, 0], [0, 15.1, 0], [0, 0, 13.1]], "electronic_permittivity_tensor": [[3.76, 0, 0], [0, 3.76, 0], [0, 0, 3.54]], "born_charges_e": [{"site": "La", "mean": 4.42, "tensor": [[4.06, 0, 0], [0, 4.06, 0], [0, 0, 5.13]]}, {"site": "Ge", "mean": 3.94, "tensor": [[4.34, 0, 0], [0, 4.34, 0], [0, 0, 3.14]]}, {"site": "Sb", "mean": 4.47, "tensor": [[4.85, 0, 0], [0, 4.85, 0], [0, 0, 3.71]]}, {"site": "O", "mean": -2.14, "tensor": [[-2.27, -0.1, 0.33], [-0.08, -2.15, -0.64], [0.39, -0.67, -2.0]]}], "infrared_active_frequencies_cm-1": [120, 139, 171, 235, 303, 307, 344, 432, 500, 512, 547, 614, 677], "permittivity_that_each_adds": [3.81, 2.12, 0.05, 0.08, 0.16, 1.34, 0.21, 0.95, 1.13, 0.75, 0.01, 0.12, 0.04], "other_optical_frequencies_cm-1": [343, 649, 704], "highest_polar_longitudinal_frequency_cm-1": 721}, "structure": {"cell": {"a": 5.127, "c": 5.246}, "sites": [["La", "1a", 0, 0, 0], ["Ge", "1d", "1/3", "2/3", 0.5], ["Sb", "1f", "2/3", "1/3", 0.5], ["O", "6l", 0.0116, 0.3803, 0.2933]], "relaxed_in": "r²SCAN", "starting_structure": "a calculated one, made by putting other elements into a structure from the Materials Project or the Crystallography Open Database and relaxing it with the learned potential PET-OMat"}, "ground_state": {"method": "r²SCAN", "program": "dft", "energy_above_hull_meV_per_atom": 0, "magnetic_order": "none"}, "notes_on_the_results": {"notes": ["Of the 10.8 that the ions add to the mean permittivity, 3.81 comes from the vibration at 120 cm⁻¹ (kinetic energy 67% La, 13% O and 13% Sb), 2.12 from that at 139 cm⁻¹ (55% La and 35% O) and 1.34 from that at 307 cm⁻¹ (81% O and 16% Sb). The polar vibrations' mean frequency, weighted by what each adds and taken over inverse squares, is 162 cm⁻¹.", "The lowest optical vibration's kinetic energy is 67% La, 13% O and 13% Sb, and the highest one's 100% O."]}, "run_times": {"this_property": ["r²SCAN DFPT Γ-point phonons, permittivity and Born charges with their ground state (9 atoms, 81 k-points, further k-points of its own for the field's response): 40 s on 4 vCPUs (Intel Xeon 6975P-C)."]}}